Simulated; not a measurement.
{"formula": "TaNiIrAl", "space_group": "F-43m", "property": "magnetocrystalline anisotropy and orbital moments", "method": {"name": "r²SCAN with spin–orbit coupling, by second variation with a local stand-in for r²SCAN's exchange–correlation kernel in the spins' response", "program": "dft", "known_error": "We haven't tested its orbital moments against measurements."}, "notes": ["Orbital moments are means over a site's atoms, within atomic spheres, in second variation, and positive where parallel to the atom's spin.", "The finest k-mesh has 729 points, with 45 empty bands and a smearing of 0.1 eV.", "The remaining notes are on the crystal's structure and ground state.", "r²SCAN can give a metal moments that are too large, or that the real one lacks, and can choose the wrong order."], "structure": {"cell": {"a": 6.114}, "sites": [["Ta", "4a", 0, 0, 0], ["Ni", "4c", 0.25, 0.25, 0.25], ["Ir", "4d", 0.75, 0.75, 0.75], ["Al", "4b", 0.5, 0.5, 0.5]], "relaxed_in": "r²SCAN", "starting_structure": "a calculated one from the Alexandria database"}, "values": {"anisotropy_constant_MJ_per_m3": null, "spin_magnetisation_T": 0.19, "orbital_moments_μB": {"spins along a": {"Ta": -0.013, "Ni": 0.051, "Ir": 0.006}}}, "ground_state": {"method": "r²SCAN", "program": "dft", "energy_above_hull_meV_per_atom": 82, "magnetic_order": "ferromagnetic"}, "notes_on_the_results": {"notes": ["Spin–orbit coupling is added to the collinear state by second variation. In r²SCAN the spin moments within atomic spheres are Ta 0.15, Ni 0.53, Ir 0.13 μB.", "The crystal and its order are cubic, so to second order in the coupling no direction is favoured. The fourth-order constant that is left isn't calculated. In a metal it is usually some hundredths of a MJ/m³, but can be much more where an atom has a large orbital moment."]}, "run_times": {"this_property": ["r²SCAN single point with force-theorem magnetic anisotropy (4 atoms, 9×9×9 k-mesh, spin-polarised): 48 s on 4 vCPUs (Intel Xeon)."]}}